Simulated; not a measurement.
{"title": "A matched pair for the selective deposition of Ru: Ru(tmm)(CO)₃, with no inhibitor, on Ru(0001) and on hydroxylated Si₃N₄", "precursor": "Ru(tmm)(CO)₃ [tricarbonyl(trimethylenemethane)ruthenium]", "co-reactant": "H₂ [hydrogen]", "series": ["Selective deposition: each precursor, with no inhibitor, on two surfaces. The first is bare Ru(0001), and the second is β-Si₃N₄(0001) with 6.0 OH and 6.0 NH per nm²", "Selective deposition: Ru(tmm)(CO)₃ [tricarbonyl(trimethylenemethane)ruthenium], with no inhibitor, on two surfaces. The first is bare Ru(0001), and the second is each member in turn"], "method": "Plane-wave PAW DFT, on periodic slabs. Learned potentials quenched any glass and proposed the poses and paths, and r²SCAN+rVV10 refined the lowest, so it gives the structures, bond lengths and charges. The other functionals' energies are single points on those structures, with hybrids only where the slab has a gap. A lower pose or path may exist, and only a few sorts of first reaction were searched.", "known_errors": "Such calculations failed our test of whether they predict a measured selectivity. A kinetic rule, which we fixed beforehand, turned their energies into a call of growth on one surface, on the other, or with no selectivity. It was right for 22 of 50 published cases (44%), where always saying “no selectivity” is right for 25. Of the 25 selective cases it got 6 and had 3 backwards, and it called 9 of the other 25 selective. Where all the functionals agreed it was right for 19 of 38. On 24 further cases it got 11, as does that same guess. This tests the slabs, the energies and that rule together, and says nothing of any one energy's accuracy. The simpler comparisons of rates that are given here weren't tested themselves, and neither they nor the methods' agreement should be read as a forecast of whether or where a film grows. Each surface is one small, ideal patch, which is taken to stay as it is. A rate is that of the most reactive site that was found, however scarce, so a face with few such sites can seem as reactive as one with many. Steps, grain boundaries, dirt, later reactions, the precursor's decomposition in the gas and the growth of nuclei are left out, so a ratio of first steps' rates isn't a film's selectivity. This method's transition states missed our check against measurements: r²SCAN+rVV10 put 18 of 19, mostly of small molecules on silicon and metals, lower against the gas than experiments do, and was off by 0.38 eV on average (76% of their mean size, or 3.7 decades in a rate at 250 °C), and rev-vdW-DF2 by 0.30 eV (59%). A second check judged r²SCAN+rVV10's mean errors by pass marks that we fixed beforehand. Its measurements are mostly of small molecules, and its desorptions mostly of weakly bound ones, near 200 K. The 55 free-energy barriers to desorption from metals were 22% off, mostly too high, which passes, but is no better than guessing one value for all (rev-vdW-DF2 was 30% off, mostly too low, and misses). Without Au and Ag r²SCAN+rVV10's error is 32%, which would miss. The 31 on bare oxides and graphite were 18% off, which passes (rev-vdW-DF2 was 29% off, and misses). The 20 prefactors of desorption were 1.5 decades off, mostly too high, which only just passes, but is no better than guessing one value for all. The 16 free-energy barriers to a first reaction on metals were 26% off, mostly too low, which misses (rev-vdW-DF2 was 26% off, mostly too low, and misses). The 14 free-energy barriers to a layer's decomposition on metals were 51% off, mostly too high, which misses, and is no better than guessing one value for all (rev-vdW-DF2 was 50% off, and misses). The worst was four times too high, in a perfect layer that left its fragments no free site, and 3 more layers gave no value. The 10 chances that a precursor reacts at a collision were 4.2 decades off, too high in 8, which misses, and is no better than guessing one value for all (rev-vdW-DF2 was 4.0 decades off, too high in 8, and misses). About half of those references are our estimates from the dose that saturates a face, whereas the calculation is for its best site. The 12 chances that H₂ or CH₄ reacts at a collision with a metal were 1.6 decades off, too high in 12, which passes (rev-vdW-DF2 was 1.0 decades off, too high in 10, and passes). The 43 full layers' densities were 27% off, which misses. On metals the outcome was right for 42 of 43 molecules that react on heating, and 18 of 27 that leave whole, which misses. Another 5 of its slowest cases hadn't ended. No rate was checked for a precursor of Mo, Ru or Hf, on a native oxide, or for any precursor on a layer. The hydroxylated Si₃N₄ slab isn't in its lowest form. The values here count from the slab as it was prepared, unless they say otherwise.", "definitions": "Energies are electronic ones, in eV, with no zero-point term. A binding energy, a top and a reaction energy count from the surface and the molecule apart, and are negative where they lie lower. A reaction's top is its highest saddle, or what stands in for one, and its products may lie higher still. Its barrier is that top above the whole molecule's bound state, as it's given. No barrier was searched between that state and the gas or a path's start, so the desorption barrier is taken as the binding's size. A reaction's values are those of the site where its path was followed, and its product may lie lower at another. A table of the fastest reaction's rates takes each method's own fastest at each temperature. A star marks what is bound to the surface, and ·H a molecule or ligand that has taken up a hydrogen.", "rates": {"about": "Rates are by transition-state theory, from each named method's energies on r²SCAN+rVV10's structures, with a value for each temperature. The spread is the range of the methods' logarithms. rev-vdW-DF2 and optB88-vdW are close kin, so their agreement shows little. Gases are ideal, with their translation, rigid rotation, symmetry number and spin. Calculated vibrations are r²SCAN+rVV10's harmonic ones, of the whole molecule and of the surface's light atoms that it engages. A small imaginary one counts as real, and any under 50 cm⁻¹ is raised to that. Estimated vibrations come from a rule of ours, which turns a gas's rigid motions into soft vibrations and is fitted to calculated ones, so their prefactors are only typical ones. On 919 calculated states, most of them outside that fit, it misses the free energy's thermal part by 12% on average (about 13-fold in a rate at 280 °C), and by far more with bulky ligands, so it's shifted to match a like calculated state where there is one. Where H₂ meets a precursor's fragment, the estimate for a top or an added product is instead the median of the like calculated ones, which misses those by 7% on average. Every site is taken to cover 0.2 nm², to match the calculated one, to ignore its neighbours and to trap each molecule that strikes it while it's empty. Desorption follows from that by detailed balance. “At once” marks a constant over kT/h, about 10¹³ s⁻¹, where this theory fails and no spread is given. A reaction's rate is how fast an unreacted site is converted for good, if that were its only reaction. A product can fall back until its by-product leaves, or until a further step uses it up, which is assumed to take a second. Only the time that a site spends unreacted is counted, so a rate can exceed that step's. An H atom that splits off an arriving molecule on a metal is assumed not to return. The rate includes the wait for a molecule, so it can't exceed the collisions, and methods that all reach that limit may still differ on the barrier. Tunnelling, other conformers and a weakly bound molecule's free gliding are left out, so the spread isn't the whole error. These are single steps on an ideal face, and not rates of growth.", "celsius": [150, 250, 350], "pressures_Pa": {"precursor": 10, "co-reactant": 100}}, "surfaces": {"Ru(0001)": {"is": "bare Ru(0001)", "work_function_eV": {"r²SCAN+rVV10": 5.15}}, "hydroxylated Si₃N₄": {"is": "β-Si₃N₄(0001) with 6.0 OH and 6.0 NH per nm²", "note": "The crystal's own narrow channels run straight through the slab, to its held back. Its lowest empty level lies at its back.", "slab's_band_edges_from_the_vacuum_eV": {"r²SCAN+rVV10": {"highest_filled": -6.61, "lowest_empty": -1.92}, "HSE06-D3(BJ)": {"highest_filled": -7.25, "lowest_empty": -2.17}}}}, "precursor_on_the_clean_surfaces": {"Ru(0001)": {"cell": "1.01 nm², 64 atoms before the gas, 3×3 k-points and 540 eV", "doubts": ["Some of these results are doubtful; see the notes after them."], "whole_molecule": {"held_by": "10 bonds between its C and the face's Ru, 3 bonds between its Ru and the face's Ru and 1 bond between its O and the face's Ru", "shortest_distances_Å": {"its C to the face's Ru": 2.0, "its Ru to the face's Ru": 2.66, "its O to the face's Ru": 2.19}, "its_most_stretched_bond": "Ru–C, by 61%", "bader_charge_of_the_bound_molecule_e": -1.39, "binding_energy_eV": {"r²SCAN+rVV10": -4.17, "rev-vdW-DF2": -3.54, "optB88-vdW": -3.2, "spread": "0.97 eV (23%)"}, "vibrations": "calculated", "desorption": {"log10_prefactor_per_second_at_250_C": 18.9, "log10_rate_constant_per_second": {"r²SCAN+rVV10": [-32.3, -22.5, -15.8], "rev-vdW-DF2": [-24.7, -16.3, -10.7], "optB88-vdW": [-20.7, -13.1, -8.0], "spread": [11.6, 9.4, 7.8]}}}, "fastest_reaction_by_r²SCAN+rVV10_at_250_C": {"equation": "Ru(tmm)(CO)₃ → C₇H₅O₃Ru* + H*, by C–H scission", "doubts": ["Its top is the highest structure on the lowest way through all that DFT's search calculated, and may be no true saddle.", "Some of these results are doubtful; see the notes after them."], "sort": "scission of one of its C–H bonds", "lengths_at_its_top_Å": {"C–H, parting": 1.57}, "bader_charge_of_the_gas's_atoms_at_its_end_e": -1.74, "barrier_eV": {"r²SCAN+rVV10": 0.26, "rev-vdW-DF2": 0.26, "optB88-vdW": 0.31, "spread": "0.05 eV (19%)"}, "top_eV": {"r²SCAN+rVV10": -3.91, "rev-vdW-DF2": -3.27, "optB88-vdW": -2.89, "spread": "1.02 eV (26%)"}, "reaction_energy_eV": {"r²SCAN+rVV10": -4.55, "rev-vdW-DF2": -3.88, "optB88-vdW": -3.49, "spread": "1.06 eV (23%)"}, "vibrations": "calculated", "log10_prefactor_per_second_at_250_C": 13.1, "notes_on_the_results": {"doubts": ["An approximate top stands in for its transition state, so its rate is rough."]}}, "log10_rate_of_the_fastest_reaction_per_site_per_second": {"r²SCAN+rVV10": [4.2, 4.2, 4.1], "rev-vdW-DF2": [4.2, 4.2, 4.1], "optB88-vdW": [4.2, 4.2, 4.1], "spread": [0.0, 0.0, 0.0]}, "other_reactions": [{"equation": "Ru(tmm)(CO)₃ → Ru(tmm)(CO)₂* + CO*", "doubts": ["Some of these results are doubtful; see the notes after them."], "r²SCAN+rVV10": {"top_eV": -3.94, "reaction_energy_eV": -4.26}, "notes_on_the_results": {"doubts": ["At 250 °C its product mostly falls back.", "Its top has no imaginary vibration among the atoms that were moved, so it's very flat, or needs more of the face to move.", "Its reaction energy is that of a lower form of the product, to which no way was calculated."]}}], "notes_on_the_results": {"doubts": ["The bound molecule has a bond far longer than in the gas (Ru–C, by 61%), so it's only loosely called whole. Its binding, and the barriers that count from it, are those of a molecule that has already opened or partly come apart."]}}, "hydroxylated Si₃N₄": {"cell": "1.50 nm², 150 atoms before the gas, 1×1 k-points and 540 eV", "whole_molecule": {"held_by": "no bond or hydrogen bond, going by distances", "shortest_distances_Å": {"its O to the face's H": 2.45}, "bader_charge_of_the_bound_molecule_e": -0.01, "binding_energy_eV": {"r²SCAN+rVV10": -0.66, "rev-vdW-DF2": -0.5, "optB88-vdW": -0.7, "HSE06-D3(BJ)": -0.64, "ωB97M-V": -0.71, "spread": "0.21 eV (32%)"}, "vibrations": "calculated", "desorption": {"log10_prefactor_per_second_at_250_C": 17.3, "log10_rate_constant_per_second": {"r²SCAN+rVV10": [10.7, 12.0, 12.8], "rev-vdW-DF2": [12.6, "at once", "at once"], "optB88-vdW": [10.2, 11.6, 12.5], "HSE06-D3(BJ)": [11.0, 12.2, 13.0], "ωB97M-V": [10.2, 11.6, 12.5], "spread": [2.4, null, null]}}}, "fastest_reaction_by_r²SCAN+rVV10_at_250_C": {"equation": "O–H* + Ru(tmm)(CO)₃ → O–Ru(CO)₃(tmm·H)*", "doubts": ["Some of these results are doubtful; see the notes after them."], "sort": "addition of the face's O–H to its tmm ligand and its Ru", "lengths_at_its_top_Å": {"O–H, parting": 1.52, "H–C, forming": 1.27, "Ru–O, forming": 3.11}, "bader_charge_of_the_gas's_atoms_at_its_end_e": 0.7, "barrier_eV": {"r²SCAN+rVV10": 1.5, "rev-vdW-DF2": 1.36, "optB88-vdW": 1.38, "HSE06-D3(BJ)": 1.45, "ωB97M-V": 1.54, "spread": "0.18 eV (12%)"}, "top_eV": {"r²SCAN+rVV10": 0.84, "rev-vdW-DF2": 0.86, "optB88-vdW": 0.68, "HSE06-D3(BJ)": 0.82, "ωB97M-V": 0.83, "spread": "0.18 eV (21%)"}, "reaction_energy_eV": {"r²SCAN+rVV10": -0.9, "rev-vdW-DF2": -0.72, "optB88-vdW": -1.0, "HSE06-D3(BJ)": -0.86, "ωB97M-V": -0.98, "spread": "0.28 eV (31%)"}, "vibrations": "calculated", "log10_prefactor_per_second_at_250_C": 12.6, "notes_on_the_results": {"doubts": ["A path with a saddle 0.35 eV lower was passed over, for its poorer product or its other stages.", "Its reaction energy is that of a lower form of the product, to which no way was calculated."]}}, "log10_rate_of_the_fastest_reaction_per_site_per_second": {"r²SCAN+rVV10": [-10.5, -8.6, -7.7], "rev-vdW-DF2": [-10.7, -8.8, -9.0], "optB88-vdW": [-8.6, -7.1, -6.7], "HSE06-D3(BJ)": [-10.2, -8.4, -7.9], "ωB97M-V": [-10.3, -8.5, -7.4], "spread": [2.1, 1.7, 2.3]}, "other_reactions": [{"equation": "Ru(tmm)(CO)₃ → Ru(tmm)(CO)₂* + CO", "r²SCAN+rVV10": {"top_eV": 1.13, "reaction_energy_with_the_by_product_in_the_gas_eV": 0.86}}]}}, "co_reactant_on_the_clean_surface": {"Ru(0001)": {"cell": "1.01 nm², 64 atoms before the gas, 3×3 k-points and 510 eV", "doubts": ["Some of these results are doubtful; see the notes after them."], "whole_molecule": {"held_by": "2 bonds between its H and the face's Ru", "shortest_distances_Å": {"its H to the face's Ru": 1.7}, "its_most_stretched_bond": "H–H, by 28%", "bader_charge_of_the_bound_molecule_e": -0.07, "binding_energy_eV": {"r²SCAN+rVV10": -0.68, "rev-vdW-DF2": -0.51, "optB88-vdW": -0.43, "spread": "0.25 eV (37%)"}, "vibrations": "calculated", "desorption": {"log10_prefactor_per_second_at_250_C": 14.7, "log10_rate_constant_per_second": {"r²SCAN+rVV10": [7.1, 8.5, 9.5], "rev-vdW-DF2": [9.1, 10.2, 10.9], "optB88-vdW": [10.1, 11.0, 11.6], "spread": [3.0, 2.5, 2.1]}}}, "fastest_reaction_by_r²SCAN+rVV10_at_250_C": {"equation": "H₂ → H* + H*", "doubts": ["Some of these results are doubtful; see the notes after them."], "sort": "scission of its H–H bond", "lengths_at_its_top_Å": {"H–H, parting": 1.17}, "bader_charge_of_the_gas's_atoms_at_its_end_e": -0.56, "barrier_eV": {"r²SCAN+rVV10": 0.02, "rev-vdW-DF2": 0.03, "optB88-vdW": 0.04, "spread": "0.02 eV"}, "top_eV": {"r²SCAN+rVV10": -0.66, "rev-vdW-DF2": -0.48, "optB88-vdW": -0.38, "spread": "0.28 eV (42%)"}, "reaction_energy_eV": {"r²SCAN+rVV10": -1.38, "rev-vdW-DF2": -1.17, "optB88-vdW": -1.04, "spread": "0.34 eV (25%)"}, "vibrations": "calculated", "notes_on_the_results": {"doubts": ["By r²SCAN+rVV10 at 250 °C its H could return within a second, so its rate holds only if that H is carried off."]}}, "log10_rate_of_the_fastest_reaction_per_site_per_second": {"r²SCAN+rVV10": [6.3, 6.2, 6.2], "rev-vdW-DF2": [6.3, 6.2, 6.2], "optB88-vdW": [6.3, 6.2, 6.2], "spread": [0.0, 0.0, 0.0]}, "notes_on_the_results": {"doubts": ["The bound molecule has a bond far longer than in the gas (H–H, by 28%), so it's only loosely called whole."]}}}, "co_reactant_on_what_the_precursor_leaves_at_250_C": {"hydroxylated Si₃N₄": {"the_fragment": "It's the product of O–H* + Ru(tmm)(CO)₃ → O–Ru(CO)₃(tmm·H)*. The fragment is taken as given. By r²SCAN+rVV10 at 250 °C and 10 Pa it forms at 10^-8.6 s⁻¹ for each site, and falls back at 10^-2.4 s⁻¹. ·H₂ marks a ligand that has taken up two hydrogens. An atom that is called the face's may be the fragment's.", "cell": "1.50 nm², 167 atoms before the gas, 1×1 k-points and 540 eV", "doubts": ["Some of these results are doubtful; see the notes after them."], "whole_molecule": {"held_by": "no bond or hydrogen bond, going by distances", "shortest_distances_Å": {"its H to the face's O": 2.65}, "bader_charge_of_the_bound_molecule_e": 0.0, "binding_energy_eV": {"r²SCAN+rVV10": -0.08, "rev-vdW-DF2": -0.08, "optB88-vdW": -0.1, "HSE06-D3(BJ)": -0.09, "ωB97M-V": -0.09, "spread": "0.02 eV"}, "vibrations": "calculated", "desorption": {"log10_prefactor_per_second_at_250_C": 12.7, "log10_rate_constant_per_second": {"r²SCAN+rVV10": [12.9, 12.9, 12.9], "rev-vdW-DF2": [12.9, 12.9, 12.8], "optB88-vdW": [12.6, 12.6, 12.6], "HSE06-D3(BJ)": [12.7, 12.7, 12.7], "ωB97M-V": [12.7, 12.7, 12.7], "spread": [0.3, 0.3, 0.3]}}}, "fastest_reaction_by_r²SCAN+rVV10_at_250_C": {"equation": "Ru(CO)₃(tmm·H)* + H₂ → Ru(CO)₂(tmm·H)(H₂)* + CO", "doubts": ["Some of these results are doubtful; see the notes after them."], "sort": "displacement of the fragment's CO", "lengths_at_its_top_Å": {"Ru–C, parting": 4.37, "Ru–H, forming": 2.46}, "barrier_eV": {"r²SCAN+rVV10": 1.19, "rev-vdW-DF2": 1.16, "optB88-vdW": 1.1, "HSE06-D3(BJ)": 1.06, "ωB97M-V": 0.95, "spread": "0.24 eV (20%)"}, "desorption_barrier_of_the_by_product_eV": {"r²SCAN+rVV10": 0.16, "rev-vdW-DF2": 0.13, "optB88-vdW": 0.2, "HSE06-D3(BJ)": 0.17, "ωB97M-V": 0.17, "spread": "0.07 eV (44%)"}, "vibrations": "calculated", "log10_prefactor_per_second_at_250_C": 13.5, "notes_on_the_results": {"doubts": ["Another proposed path, which might be lower, came to nothing in DFT.", "A path with a saddle 0.48 eV lower was passed over, for its poorer product or its other stages."]}}, "log10_rate_of_the_fastest_reaction_per_site_per_second": {"rev-vdW-DF2": [-6.9, -4.3, -2.5], "optB88-vdW": [-5.8, -3.4, -1.8], "HSE06-D3(BJ)": [-5.5, -3.2, -1.6], "ωB97M-V": [-4.2, -2.1, -0.7]}, "other_reactions": [{"equation": "Ru(CO)₃(tmm·H)* + H₂ → RuH(CO)₃(tmm·H)* + H*, with that H on an atom that held the fragment", "doubts": ["Some of these results are doubtful; see the notes after them."], "notes_on_the_results": {"doubts": ["At 250 °C its product mostly falls back.", "Its reaction energy is that of a lower form of the product, to which no way was calculated."]}}, {"equation": "Ru(CO)₃(tmm·H)* + H₂ → RuH(CO)₃* + tmm·H₂"}], "notes_on_the_results": {"doubts": ["D3's coefficients for Ru switch near these structures, by a step of about 0.10 eV for each such atom, so HSE06-D3(BJ)'s values are less sure."]}}}, "comparison": {"about": "These are calculated steps on ideal slabs, and no forecast of whether or where a film grows, even where the methods agree. A rule that we built on such steps called 22 of 50 published cases of selective deposition rightly (44%), where always saying “no selectivity” gets 25. What follows comes from the same states as the rates above. The precursor's uptake is how often an empty site gains it for at least a second. Where the bound molecule stays that long, every collision is assumed to count, less any that a calculated saddle before that state turns back. Otherwise it's the collisions times the chance of its likeliest reaction that leaves its central atom there. It has a range where a product can fall back or carry that atom off, or where the whole molecule, if it ignored its neighbours, would fill most sites but leaves within a second, as the further step that uses that state up takes a second or no time. Where r²SCAN+rVV10 has a by-product leave within that second, its calculated exit is the further step, and gives no range.", "log10_of_the_precursor's_uptake_on_Ru(0001)_over_that_on_hydroxylated Si₃N₄": {"r²SCAN+rVV10": [14.7, 12.8, 11.8], "rev-vdW-DF2": [14.9, 13.0, "11.6 to 13.1"], "optB88-vdW": [12.8, 11.3, 10.9], "spread": [2.1, 1.7, 2.2]}, "at_250_C": "By r²SCAN+rVV10, on Ru(0001) the precursor binds by 4.2 eV and stays, and is assumed to be taken up at every collision, which is an upper limit, as any barrier on its way in is left out. On Ru(0001) its bound state already has a bond far longer than in the gas, and so is partly reacted. On hydroxylated Si₃N₄ the precursor is taken up by reacting (O–H* + Ru(tmm)(CO)₃ → O–Ru(CO)₃(tmm·H)*), at about 10^-9 s⁻¹. On hydroxylated Si₃N₄ that reaction may have an easier way than the one that is given, so the rate may be too low. Its calculated uptake is at least tenfold faster on Ru(0001) by all 3 methods."}}